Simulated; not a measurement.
{"formula": "Ba3Ga2(HPO3)6", "space_group": "R-3", "property": "relaxed structure and formation energy", "method": {"name": "r²SCAN", "program": "dft", "known_error": "On oxides and halides in our tests, it missed measured formation enthalpies by 0.07 eV per atom and volumes by 1% on average. Its competing phases and elements may have used any of our builds. Put on one zero, their energies agreed within 0.13 meV per atom in nine of ten, but about one magnetic run in fifty ended in another state."}, "notes": ["The hull is built from a list of measured and predicted phases of these elements, in the same method. Most of those were relaxed by a learned potential and then loosely by DFT, which in a few left the potential's cell as it was.", "A label such as Ga1 counts that element's sites, in the structure's order.", "Our list of phases has no other structure of this formula, so none was compared.", "The gap in r²SCAN is typically 20 to 30% too narrow, by our tests."], "structure": {"cell": {"a": 15.739, "c": 12.699}, "sites": [["Ba", "18f", 0.0088, 0.2606, 0.9176], ["Ga", "3a", 0, 0, 0], ["Ga", "9e", 0.5, 0, 0], ["H", "18f", 0.027, 0.8806, 0.5655], ["H", "18f", 0.0345, 0.9311, 0.7565], ["P", "18f", 0.0202, 0.1512, 0.1795], ["P", "18f", 0.0515, 0.8067, 0.5533], ["O", "18f", 0.0236, 0.5241, 0.2828], ["O", "18f", 0.0369, 0.2896, 0.4046], ["O", "18f", 0.0467, 0.8109, 0.855], ["O", "18f", 0.0593, 0.1192, 0.0848], ["O", "18f", 0.0592, 0.7941, 0.4346], ["O", "18f", 0.1074, 0.8879, 0.2431]], "relaxed_in": "r²SCAN", "before_relaxation": {"source": "a measured one from the Crystallography Open Database", "space_group": "R-3", "cell": {"a": 15.716, "c": 12.679}, "sites": [["Ba", "18f", 0.0091, 0.2603, 0.9172], ["Ga", "3a", 0, 0, 0], ["Ga", "9e", 0.5, 0, 0], ["H", "18f", 0.0393, 0.8827, 0.5687], ["H", "18f", 0.04, 0.932, 0.754], ["P", "18f", 0.0199, 0.1509, 0.1796], ["P", "18f", 0.0514, 0.807, 0.5536], ["O", "18f", 0.0248, 0.5241, 0.2831], ["O", "18f", 0.0368, 0.2902, 0.4054], ["O", "18f", 0.0485, 0.8128, 0.8548], ["O", "18f", 0.059, 0.1198, 0.0851], ["O", "18f", 0.0595, 0.7954, 0.4352], ["O", "18f", 0.1085, 0.889, 0.2424]]}}, "values": {"formation_energy_eV_per_atom": -2.195, "energy_above_hull_meV_per_atom": 0, "cohesive_energy_eV_per_atom": 4.97, "band_gap_eV": 6.02, "gap_is_direct": false, "least_direct_gap_eV": 6.17, "density_g_per_cm3": 3.77, "volume_Å3_per_atom": 12.97, "magnetic_order": "none", "dimensions_of_bonding": 3, "is_polar": false, "nearest_neighbours_Å": {"H–P": 1.4, "P–O": 1.51, "Ga–O": 1.93, "Ba–O": 2.74}, "neighbours": {"Ba": "10 O at 2.74 to 3.15 Å [1 more O at 3.44 Å]", "Ga1 and Ga2": "6 O at 1.93 to 2.01 Å [GaO₆ octahedron, angles 86 to 94°]", "H1 and H2": "1 P at 1.40 Å", "P1 and P2": "1 H at 1.40 Å and 3 O at 1.51 to 1.55 Å", "O1": "1 P at 1.51 Å and 2 Ba at 2.74 and 2.75 Å", "O2": "1 P at 1.55 Å, 1 Ga at 2.01 Å (P–O–Ga 138°) and 2 Ba at 2.88 and 2.93 Å", "O3": "1 P at 1.51 Å and 3 Ba (1 at 2.80, 1 at 3.06 and 1 at 3.15 Å)", "O4, O5 and O6": "1 P at 1.53 to 1.55 Å, 1 Ga at 1.93 to 1.96 Å (P–O–Ga 132 to 142°) and 1 Ba at 2.79 to 2.95 Å"}, "shortest_distances_of_other_pairs_Å": {"Ba–P": 3.41, "Ba–Ga": 3.98}, "lowest_mixture_of_other_formulas": [{"formula": "Ba2GaHP4O14", "space_group": "P-1", "share_of_atoms": 0.629, "formation_energy_eV_per_atom": -2.6, "structure_is_from": "the Materials Project"}, {"formula": "BaHPO4", "space_group": "Pnma", "share_of_atoms": 0.2, "formation_energy_eV_per_atom": -2.607, "structure_is_from": "the Materials Project"}, {"formula": "H2", "share_of_atoms": 0.114}, {"formula": "GaP", "space_group": "F-43m", "share_of_atoms": 0.057, "formation_energy_eV_per_atom": -0.526, "structure_is_from": "the Materials Project"}], "energy_above_that_mixture_meV_per_atom": -10}, "measured": ["Measured at an unlisted temperature: a = 15.716 Å and c = 12.679 Å (Wang et al., CrystEngComm, 2013; COD 7210711). The relaxed volume is 0.5% larger. In the measured cell, the relaxed fractional coordinates put every atom but H within 0.03 Å of its measured place, and every H within 0.19 Å. A measured place of H is often rough, above all where it was found with X-rays, which hardly see H and put it too near the atom that it is bonded to.", "Measured: volume 12.91 Å³/atom (293 K, diffraction)."], "notes_on_the_results": {"notes": ["DFT reaches this structure both by itself and after a learned potential has taken the relaxation's first steps. No distortion of lower symmetry was looked for, except any that an order of spins or orbitals brings, so the crystal may be unstable against one.", "Through its 10 O, Ba shares edges with 5 Ba, 2 Ga and 3 P, and corners with 1 Ga and 4 P. Through its 6 O, Ga1 shares corners with 6 Ba and 6 P. Through its 6 O, Ga2 shares edges with 4 Ba, and corners with 6 P. Through its 1 H and 3 O, P1 shares an edge with 1 Ba, and corners with 3 Ba and 2 Ga. Through its 1 H and 3 O, P2 shares edges with 2 Ba, and corners with 1 Ba and 2 Ga.", "The formation energy is relative to bcc Ba, α-Ga, H₂ molecules, black P (measured enthalpies usually start from red P or else from white P, which lies higher) and O₂ molecules.", "The relaxed crystal is itself among the listed phases, and the Materials Project or the COD lists a sample in its space group.", "No moments survive from a start with parallel spins.", "The band gap is indirect, from the zone-boundary point k = (0, 1, 0.5) to Γ. The least direct gap lies at Γ. Here k is in the reciprocal axes of the conventional cell."]}, "run_times": {"relaxation_and_ground_state": ["The learned potential PET-MAD, first guess at the structure, which DFT may not use (70 atoms): 20 s on 4 vCPUs (AMD EPYC).", "r²SCAN single point, 3 runs (70 atoms): from 14 s to 23 s (both of those: 3×3×3 k-mesh, spin-polarised) on 16 vCPUs (AMD EPYC), summing to 59 s.", "r²SCAN relaxation, 2 runs (70 atoms): 17 s (2×2×2 k-mesh, 7 steps) and 25 s (3×3×3 k-mesh, 6 steps) on 16 vCPUs (AMD EPYC).", "r²SCAN single point with band energies, 2 runs (70 atoms, 3×3×3 k-mesh): 16 s (bands at 6 k-points) and 18 s (bands at 14 k-points) on 16 vCPUs (AMD EPYC).", "Together these used 37 vCPU-minutes."]}}